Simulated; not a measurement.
{"formula": "La4Si2O7S3", "space_group": "I4_1/amd", "property": "lattice thermal conductivity", "of": {"temperature_K": 300}, "method": {"name": "the phonons' Boltzmann equation with three-phonon, four-phonon and isotope scattering, and wave-like tunnelling between branches, on forces from r²SCAN", "program": "The DFT code, phono3py 4.13 and FourPhonon 1.3, with our own scripts for the force constants", "known_error": "In our test of r²SCAN near 300 K on 44 crystals that are bonded in three dimensions, it lay typically 13% above single crystals' measured values and 50% above polycrystals', and one in ten was off by a factor of 2."}, "notes": ["The conductivity is a mean over directions, for the perfect lattice as it is at 0 K, whether or not that survives to this temperature.", "The force constants were fitted to the forces in 22 randomly displaced supercells, with Born charges found by perturbation theory with r²SCAN.", "The strongest bonds set the cubic forces' share, which says little of a loosely held atom.", "The carriers' medians are weighted by the heat that each mode carries, and that of the free path needn't be the product of the other two. These medians follow whichever modes still carry the heat, so more scattering can raise them.", "Branches are counted from the lowest at each wavevector.", "The phonons' mesh has 150 wavevectors, and a listed mode's share of the heat is that of all its equivalent wavevectors together. The modes nearest Γ also stand for the longer waves that the mesh misses, so their shares, and those of the lowest frequencies, depend on the mesh. The four-phonon rates are sampled at random, so the lifetime and share of a mode that is scattered mostly that way can be far off.", "Tunnelling between branches is in the conductivity, and is left out of the shares of the heat and of the medians.", "The grains' walls are taken to scatter every phonon. The values by axis within one grain have the bulk crystal's tunnelling.", "An element's sites are numbered in the order in which the structure lists them.", "Wavevectors q are in the reciprocal axes of the conventional cell.", "The remaining notes are on the crystal's structure and ground state.", "The gap in r²SCAN is typically 20 to 30% too narrow, by our tests."], "values": {"conductivity_W_per_m_K": 1.8, "conductivity_by_axis_W_per_m_K": {"a": 2.0, "b": 2.0, "c": 1.4}, "isotopically_pure_conductivity_W_per_m_K": 1.8, "conductivity_in_100_nm_grains_W_per_m_K": 1.4, "conductivity_by_axis_within_one_100_nm_grain_W_per_m_K": {"a": 1.5, "b": 1.5, "c": 1.1}, "frequency_below_which_heat_is_carried_in_100_nm_grains_cm-1": {"50%": 52, "90%": 181}, "percent_of_heat_by_the_lowest_three_branches_in_100_nm_grains": 45, "lattice_thermal_diffusivity_mm2_per_s": 0.91, "isochoric_heat_capacity_MJ_per_m3_K": 1.93, "heat_carriers": {"median_free_path_nm": 22, "median_speed_km_per_s": 2.8, "median_lifetime_ps": 7.2, "percent_of_heat_capacity_that_carries_half_the_heat": 0.43}, "frequency_below_which_heat_is_carried_cm-1": {"50%": 46, "90%": 143}, "percent_of_heat_by_frequency_cm-1": {"0 to 50": 58, "50 to 100": 26, "100 to 150": 6, "150 to 200": 2, "200 to 250": 2, "250 to 300": 1, "over 300": 4}, "percent_of_heat_by_branch": {"1": 16, "2": 30, "3": 7, "4": 7, "5": 6, "6": 8, "7 to 192": 27}, "modes_that_carry_the_most_heat": [{"branch": 2, "at": "q = (1/5, 0, 0)", "equivalent_wavevectors": 4, "frequency_cm-1": 19, "speed_km_per_s": 3.4, "lifetime_ps": 46, "percent_of_heat": 6.1}, {"branch": 3, "at": "q = (1/5, 0, 0)", "equivalent_wavevectors": 4, "frequency_cm-1": 34, "speed_km_per_s": 5.9, "lifetime_ps": 13, "percent_of_heat": 5.2}, {"branch": 2, "at": "q = (1/5, 0, 1/3)", "equivalent_wavevectors": 8, "frequency_cm-1": 32, "speed_km_per_s": 3.5, "lifetime_ps": 16, "percent_of_heat": 5.1}, {"branch": 4, "at": "q = (1/5, 1/5, 0)", "equivalent_wavevectors": 4, "frequency_cm-1": 47, "speed_km_per_s": 5.7, "lifetime_ps": 13, "percent_of_heat": 4.6}, {"branch": 2, "at": "q = (1/5, 1/5, 0)", "equivalent_wavevectors": 4, "frequency_cm-1": 26, "speed_km_per_s": 3.2, "lifetime_ps": 36, "percent_of_heat": 4.0}, {"branch": 5, "at": "q = (0, 0, 1/3)", "equivalent_wavevectors": 2, "frequency_cm-1": 47, "speed_km_per_s": 5.9, "lifetime_ps": 11, "percent_of_heat": 3.4}, {"branch": 1, "at": "q = (1/5, 0, 0)", "equivalent_wavevectors": 4, "frequency_cm-1": 14, "speed_km_per_s": 2.6, "lifetime_ps": 41, "percent_of_heat": 3.3}, {"branch": 2, "at": "q = (1/5, 1/5, 1/3)", "equivalent_wavevectors": 8, "frequency_cm-1": 38, "speed_km_per_s": 3.3, "lifetime_ps": 12, "percent_of_heat": 2.9}], "heat_capacity_weighted_anharmonic_linewidth_percent_of_frequency": 2.3, "cubic_forces_at_classical_thermal_displacements_percent_of_harmonic": 14, "four_phonon_percent_of_heat_carrying_phonons_scattering": 23, "tunnelling_percent_of_conductivity": 25}, "structure": {"origin_choice": 2, "cell": {"a": 12.159, "c": 14.443}, "sites": [["La", "16g", 0.1709, 0.4209, 0.875], ["La", "16h", 0, 0.0124, 0.3424], ["Si", "16h", 0, 0.1266, 0.0977], ["O", "8e", 0, 0.25, 0.1435], ["O", "16h", 0, 0.0264, 0.1742], ["O", "32i", 0.1164, 0.11, 0.044], ["S", "4a", 0, 0.75, 0.125], ["S", "4b", 0, 0.25, 0.375], ["S", "16f", 0.3506, 0, 0]], "relaxed_in": "r²SCAN", "starting_structure": "a measured one from the Crystallography Open Database"}, "ground_state": {"method": "r²SCAN", "program": "dft", "energy_above_hull_meV_per_atom": 0, "magnetic_order": "none"}, "notes_on_the_results": {"notes": ["The conductivity would be 32% higher without four-phonon scattering, and 3% higher in the relaxation-time approximation.", "Our own correction for the longest sound waves, which phono3py's mesh samples poorly, gives 12% of the conductivity.", "Tunnelling isn't calculated again for the mean values without four-phonon scattering, with one isotope of each element and in grains, but is held at 0.45 W/(m K).", "By the fitted force constants, the lowest optical mode at Γ is 40 cm⁻¹, moving the atoms mostly perpendicular to c, with 67% of its kinetic energy on La (55% on La2 and 12% on La1), 18% on O and 15% on S; and the lowest mode of the waves that double the cell, at the zone-boundary point q = (0, 0, 1), is 31 cm⁻¹, moving the atoms mostly perpendicular to c, with 68% of its kinetic energy on La (51% on La2 and 16% on La1), 17% on S (11% on S3) and 15% on O. Under 40 cm⁻¹ the fit can be off by tens of cm⁻¹, and can hide a weak instability.", "A separate calculation of its harmonic spectrum, by frozen waves, found no imaginary mode at its own wavevectors."]}, "run_times": {"this_property": ["Drawing of randomly displaced supercells: 5 s on 4 vCPUs (AMD EPYC).", "r²SCAN single point, 26 runs: from 34 s (192 atoms, 2 k-points) to 2.3 min (320 atoms, 2 k-points) on 16 vCPUs (AMD EPYC), summing to 34 min.", "r²SCAN DFPT permittivity and Born charges with their ground state (64 atoms, 16 k-points, further k-points of its own for the field's response): 81 s on 16 vCPUs (AMD EPYC).", "phono3py and FourPhonon, phonon Boltzmann transport with three-phonon scattering and randomly sampled four-phonon processes, after a fit of force constants to given forces (64 atoms, 150 three-phonon q-points): 18 min on 16 vCPUs (Intel Xeon).", "Together these used 14 vCPU-hours."]}}